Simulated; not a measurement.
{"formula": "CrSnTe3", "space_group": "R-3", "property": "relaxed structure and formation energy", "method": {"name": "r²SCAN+rVV10", "program": "dft"}, "notes": ["A learned potential took the relaxation's first steps, and DFT finished it. No distortion of lower symmetry was looked for, except any that an order of spins or orbitals brings, so the crystal may be unstable against one.", "The values with spin–orbit coupling rest on a further run, with no atom moved and the spins started along c. All the others leave it out.", "The hull is built from a list of measured and predicted phases of these elements, in the same method. Most of those were relaxed by a learned potential and then loosely by DFT, which in a few left the potential's cell as it was.", "In our tests the cohesive energies of 22 transition metals missed by 0.4 eV per atom on average, and a compound carries its elements' errors in proportion.", "The states at the Fermi level are averaged over about 0.1 eV.", "The formation energy is relative to antiferromagnetic bcc Cr, grey Sn and trigonal Te.", "r²SCAN+rVV10 can give a metal moments that are too large, or that the real one lacks, and can choose the wrong order."], "structure": {"cell": {"a": 7.171, "c": 19.83}, "sites": [["Cr", "6c", 0, 0, 0.1594], ["Sn", "6c", 0, 0, 0.3614], ["Te", "18f", 0.0164, 0.383, 0.423]], "relaxed_in": "r²SCAN+rVV10", "before_relaxation": {"source": "a calculated one from the Alexandria database", "space_group": "R-3", "cell": {"a": 7.2, "c": 20.119}, "sites": [["Cr", "6c", 0, 0, 0.1588], ["Sn", "6c", 0, 0, 0.3623], ["Te", "18f", 0.0171, 0.3894, 0.4243]]}}, "values": {"formation_energy_eV_per_atom": -0.264, "energy_above_hull_meV_per_atom": 83, "cohesive_energy_eV_per_atom": 3.21, "band_gap_eV": 0.0, "states_at_fermi_level_per_eV_per_atom": 0.46, "unenhanced_sommerfeld_coefficient_mJ_per_K2_per_mol_of_atoms": 1.08, "density_g_per_cm3": 6.25, "volume_Å3_per_atom": 29.43, "magnetic_order": "ferromagnetic", "kind_of_order_is_decided_in_this_method": true, "net_moment_μB_per_formula_unit": 2.56, "formation_energy_with_spin_orbit_eV_per_atom": -0.259, "band_gap_with_spin_orbit_eV": 0.0, "states_at_fermi_level_with_spin_orbit_per_eV_per_atom": 0.46, "dimensions_of_bonding": 3, "is_polar": false, "nearest_neighbours_Å": {"Cr–Te": 2.73, "Sn–Te": 2.95}, "neighbours": {"Cr": "6 Te at 2.73 Å [CrTe₆ octahedron, angles 81 to 97°]", "Sn": "6 Te (3 at 2.95 and 3 at 3.18 Å) [SnTe₆ octahedron, angles 72 to 104°]", "Te": "2 Cr at 2.73 Å and 2 Sn at 2.95 and 3.18 Å"}, "lowest_mixture_of_other_formulas": [{"formula": "Cr5Te8", "space_group": "C2/m", "share_of_atoms": 0.52, "formation_energy_eV_per_atom": -0.442, "structure_is_from": "the Materials Project"}, {"formula": "Sn3Te4", "space_group": "R-3m", "share_of_atoms": 0.467, "formation_energy_eV_per_atom": -0.252, "structure_is_from": "Alexandria"}, {"formula": "Te", "share_of_atoms": 0.013}], "energy_above_that_mixture_meV_per_atom": 83}, "notes_on_the_results": {"notes": ["Through its 6 Te, Cr shares a face with 1 Sn, edges with 3 Cr, and corners with 9 Sn. Through its 6 Te, Sn shares a face with 1 Cr, edges with 3 Sn, and corners with 9 Cr.", "Another structure of this formula, one built by analogy with a form of CrGeTe₃, in space group R-3 too but with its atoms arranged differently, lies 26 meV per atom below the crystal. That structure has a formation energy of −0.290 eV per atom and 30.0 Å³ per atom, and is listed with 10 atoms in its primitive cell. On its own mesh of k-points, that structure's gap is 0.5 eV in r²SCAN+rVV10 (a full calculation may find another magnetic order, and a gap that differs by about 1 eV)."], "on_the_method": {"known_error": "On compounds with a large volume per atom in our tests, it missed measured formation enthalpies by 0.06 eV per atom and volumes by 1.7% on average. Its competing phases and elements may have used any of our builds. Put on one zero, their energies agreed within 0.13 meV per atom in nine of ten, but about one magnetic run in fifty ended in another state."}}, "run_times": {"relaxation_and_ground_state": ["The learned potential PET-OMat, first guess at the structure, which DFT may not use (10 atoms): 9 s on 4 vCPUs (AMD EPYC).", "r²SCAN+rVV10 single point, 2 runs (10 atoms, spin-polarised): 15 s (4×4×4 k-mesh, light settings) and 16 s (50 k-points) on 4 vCPUs (Intel Xeon).", "r²SCAN+rVV10 single point, 16 runs (spin-polarised): from 6 s (10 atoms, 4×4×4 k-mesh, light settings) to 52 s (20 atoms, 196 k-points) on 16 vCPUs, summing to 5.8 min.", "r²SCAN+rVV10 relaxation, 2 runs (spin-polarised): 28 s (20 atoms, 81 k-points, 4 steps) and 30 s (10 atoms, 162 k-points, 5 steps) on 16 vCPUs (Intel Xeon).", "r²SCAN+rVV10 single point with band energies (10 atoms, 392 k-points, bands at 145 k-points, spin-polarised): 41 s on 16 vCPUs (Intel Xeon).", "r²SCAN+rVV10 single point with density of states (10 atoms, 4×4×4 k-mesh, 8×8×8 k-mesh for the density of states, spin-polarised): 29 s on 16 vCPUs (Intel Xeon).", "r²SCAN+rVV10+SOC single point with density of states (10 atoms, 4×4×4 k-mesh, 8×8×8 k-mesh for the density of states): 58 s on 16 vCPUs (Intel Xeon).", "Together these used 2.4 vCPU-hours."]}}